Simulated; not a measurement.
{"formula": "Cs2Sr2(CO3)3", "space_group": "I2_13", "property": "lattice thermal conductivity", "of": {"temperature_K": 600}, "method": {"name": "the phonons' Boltzmann equation with three-phonon, four-phonon and isotope scattering, and wave-like tunnelling between branches, on forces from r²SCAN", "program": "The DFT code, phono3py 4.13 and FourPhonon 1.3, with our own scripts for the force constants", "known_error": "In our tests near 300 K, some in PBEsol, crystals that were too anharmonic for this method or had imaginary modes came out at 0.3 to 4 times the measured value."}, "notes": ["The crystal is taken as perfectly ordered, and any mixing of its elements on one kind of site, as in a solid solution, would usually lower the conductivity, and greatly if their masses differ widely.", "An element's sites are numbered in the order in which the structure lists them.", "Wavevectors q are in the reciprocal axes of the conventional cell.", "The remaining notes are on the crystal's structure and ground state.", "The gap in r²SCAN is typically 20 to 30% too narrow, by our tests."], "caution": "Some of these results are doubtful; see the notes after them.", "values": {"conductivity_W_per_m_K": null}, "structure": {"cell": {"a": 10.058}, "sites": [["Cs", "8a", 0.305, 0.305, 0.305], ["Sr", "8a", 0.0468, 0.0468, 0.0468], ["C", "12b", 0.3448, 0, 0.25], ["O", "12b", 0.4732, 0, 0.25], ["O", "24c", -0.0037, 0.3612, 0.2818]], "relaxed_in": "r²SCAN", "starting_structure": "a calculated one from the Materials Project"}, "ground_state": {"method": "r²SCAN", "program": "dft", "energy_above_hull_meV_per_atom": 2, "magnetic_order": "none"}, "notes_on_the_results": {"notes": ["The conductivity isn't settled, since at 600 K the calculated widths of its phonons are on average 69.6% of their frequencies, counting none as over 100%, and we trust this perturbation theory only up to 8%. Without four-phonon scattering, whose calculated rates are unsure once they are so high, the mean width would be 15.8%. The fitted force constants give no imaginary phonon.", "The solution itself came to 1.20 W/(m K), as a mean over directions. That and the figures below may be far off, and count as no values. In our tests, crystals that were too anharmonic mostly came out at 0.4 to 0.9 times their measured conductivities, but CuI at 4 times. The force constants were fitted to the forces in 46 randomly displaced supercells, with Born charges found by perturbation theory with r²SCAN.", "The heat capacity is 2.21 MJ/(m³ K). In displacements as large as classical thermal motion's, the cubic forces are 20% of the harmonic ones. The strongest bonds set that figure, which says little of a loosely held atom. Over all the modes, most of which carry little heat, the phonons' widths are on average 69.6% of their frequencies, and would be 15.8% without four-phonon scattering. Four-phonon collisions make 77% of the scattering of those that carry the heat.", "Half of the heat is carried by phonons below 30 cm⁻¹, and nine tenths below 247, in a spectrum that reaches 1502 and whose widest gap runs from 267 to 697. Half is carried by free paths of over 0.11 nm, in modes that hold 0.80% of the heat capacity. Half is carried by phonons that are faster than 1.7 km/s, and half by those that live longer than 0.11 ps. These medians follow whichever modes still carry the heat, so more scattering can raise them.", "By frequency, in steps of 100 cm⁻¹ from zero, the shares of the heat are 73, 10, 12, 0, 0, 0, 1 and 2%, with 3% above 800. By branch, counted from the lowest at each wavevector, the first 6 carry 5, 47, 2, 5, 0 and 1%, and the other 90 together 39%.", "These are the 8 modes with the largest shares of the heat on this mesh of 125 wavevectors, each with its number of equivalent wavevectors, its frequency, speed and lifetime, and their joint share: branch 2 at q = (1/5, 1/5, 0), ×12, 25 cm⁻¹, 2.5 km/s, 0.49 ps, 42.8%; branch 4 at q = (1/5, 1/5, 0), ×12, 36 cm⁻¹, 3.2 km/s, 0.03 ps, 4.6%; branch 1 at q = (1/5, 1/5, 0), ×12, 16 cm⁻¹, 1.6 km/s, 0.09 ps, 3.6%; branch 2 at q = (2/5, 0, 0), ×6, 24 cm⁻¹, 1.6 km/s, 0.20 ps, 2.9%; branch 60 at q = (2/5, 1/5, 1/5), ×24, 261 cm⁻¹, 0.98 km/s, 0.11 ps, 1.8%; branch 8 at q = (2/5, 0, 0), ×6, 54 cm⁻¹, 2.9 km/s, 0.03 ps, 1.7%; branch 2 at q = (2/5, 1/5, 1/5), ×24, 34 cm⁻¹, 1.8 km/s, 0.02 ps, 1.1%; branch 59 at q = (2/5, 1/5, 1/5), ×24, 245 cm⁻¹, 0.76 km/s, 0.08 ps, 0.8%. The modes nearest Γ also stand for the longer waves that the mesh misses, so their shares, and those of the lowest frequencies, depend on the mesh. The four-phonon rates are sampled at random, so the lifetime and share of a mode that is scattered mostly that way can be far off.", "It would be 7% higher without four-phonon scattering, the same with one isotope of each element, and the same by relaxation times. Tunnelling between modes gives 99% of it, or 1.2 W/(m K), which is left out of the shares of the heat above. In grains of 100 nm, whose walls scatter every phonon, it is 1.20 W/(m K), or 100% as much. That includes 1.2 W/(m K) of tunnelling, which was calculated again with the walls' scattering added to the modes' widths. Of the heat in those grains, tunnelling aside, half is carried below 32 cm⁻¹ and nine tenths below 250, and the lowest three branches carry 54%. Tunnelling isn't calculated again for the mean values without four-phonon scattering and with one isotope of each element, but is held at 1.2 W/(m K).", "By the fitted force constants, the lowest optical mode at Γ is 33 cm⁻¹, with 46% of its kinetic energy on Cs and 43% on O (22% on O1 and 21% on O2); and the lowest mode of the waves that double the cell, at H, is 21 cm⁻¹, with 44% of its kinetic energy on Cs and 43% on O (22% on O1 and 20% on O2). Under 40 cm⁻¹ the fit can be off by tens of cm⁻¹, and can hide a weak instability. A mode can be low because its atoms are heavy, so these shares needn't show which atom is held most loosely.", "At 600 K its phonons are strongly damped. Heat then also shifts their frequencies, which is left out, and can change the value by a third or more. The widths and the four-phonon share may be too high, and the conductivity too low, since the crystal has stiff bonds, with phonons up to 1502 cm⁻¹, and where such bonds swing, as in a molecular ion, this method can overstate four-phonon scattering.", "A separate calculation of its harmonic spectrum, by frozen waves, found no imaginary mode at its own wavevectors."]}, "run_times": {"this_property": ["Drawing of randomly displaced supercells: 3 s on 4 vCPUs (Intel Xeon).", "r²SCAN single point, 50 runs: from 10 s (96 atoms, 2 k-points) to 43 s (160 atoms, 4 k-points) on 16 vCPUs (AMD EPYC), summing to 17 min.", "r²SCAN DFPT permittivity and Born charges with their ground state (32 atoms, 3×3×3 k-mesh, further k-points of its own for the field's response): 22 s on 16 vCPUs (AMD EPYC).", "phono3py and FourPhonon, phonon Boltzmann transport with three-phonon scattering and randomly sampled four-phonon processes, after a fit of force constants to given forces (32 atoms, 125 three-phonon q-points): 91 s on 16 vCPUs (AMD EPYC).", "Together these used 5.0 vCPU-hours."]}}